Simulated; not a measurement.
{"material": "Ca2Ag7", "space_group": "Cmcm (63)", "method": "Plane-wave PAW DFT in our DFT code, on a perfect, fully ordered crystal, which may really be disordered, or stable only at another pressure or temperature. The main method, r²SCAN, relaxed it at 0 K within its space group, and searched its primitive cell for a lower electronic or magnetic state. Its Fermi surface is in r²SCAN, PBEsol, LAK (the meta-GGA of Lebeda, Aschebrock and Kümmel), HSE06 and r²SCAN with spin–orbit coupling, all from that structure and any moments, with no further search. Spin–orbit coupling is left out unless it's named. The interpolated bands were cut into sheets at a row of energies, for a thermal mean at 295 K, and Chambers's formula was summed over the electrons' semiclassical orbits on them, without magnetic breakdown. Except in any section on phonons, the scattering isn't calculated. Every state is assumed to have either the same mean free path λ or the same relaxation time, whose size then cancels from the weak-field Hall coefficient. In r²SCAN, PBEsol, LAK, HSE06 and r²SCAN with spin–orbit coupling the sheets are the program's coarser ones, since the run with the usual ones failed. The Hall tensors for assumed scattering in r²SCAN, PBEsol, LAK, HSE06 and r²SCAN with spin–orbit coupling, at 295 K, and any bands' parts of them, come instead from further runs, in which our own code summed the weak-field limit of Chambers's formula over the sheets' triangles, with no orbits. Those sheets were cut at the usual accuracy, though in PBEsol, LAK, HSE06 and r²SCAN with spin–orbit coupling without the program's optional refinement.", "definitions": "The Hall tensor R is that of E = (R B) × J, and is negative for electrons. Its mean is a third of its trace. The Hall density is 1/|eR|, from that mean, and counts the carriers only for a single round pocket. ρλ is the resistivity times an equal path, and its mean is that of the mean conductivity. The Hall mobility is the size of the mean R over the mean resistivity, so in an anisotropic metal it mixes directions. It's left out where the anisotropy is extreme, or puts it above the mobility for every choice of axes. The ballistic conductance is per area of the named plane. x lies along a, y in the plane of a and b, and z at right angles to both.", "tests": "Our tests, as shares of a Hall tensor's largest component (or of 0.5e-10 m³/C, if that is more), for assumed scattering: in the main method, finer meshes and sheets moved about 4,000 metals' tensors at 0 K by a median 0.3%, about one in 100 by over 10%, and the worst by 56%. Our own sum over the triangles stands in for the orbits where the usual sheets failed, where ρλ differs over tenfold between directions, or where the tensors at 0 and 295 K lie very far apart. In PBEsol, VASP with BoltzTraP2 repeated 131 cells of up to 8 atoms within a median 2.5% for equal paths and 5% for equal times, though a tenth were over about 20% off, and the worst 73%. The finer settings moved the mean transverse magnetoresistance at 100 T nm by a median 0.3% of itself and up to 20%, where it's over 0.001%. HSE06's k-mesh is twice as coarse as the others', and neither it nor the phonons' meshes were tested.", "lab_check": "Our Hall coefficients missed their lab check, which was fixed beforehand for equal paths. In 15 nonmagnetic compounds at room temperature, two of them silicides and none an aluminide, the main method's differed from the measured ones by a median 59%, with one sign wrong, and 5 of 14 elements' signs were wrong too. For equal times the compounds' differed by 57%, with no sign wrong. With the phonons' own scattering they differed by 39%, with no sign wrong, in the 14 that gave a value. Most of the measurements are of films or were read off figures, and three doubtful ones were left out. Other studies of three of our worst misses, which we looked for only afterwards, differ from those used by up to tenfold and lie nearer to ours, so these figures may overstate our errors up to twofold.", "series": ["The Ag–Ca system: Hall coefficients"], "doubts": ["Some of these results are doubtful; see the notes after them."], "with_the_phonons'_scattering": "Its phonons weren't calculated, so its stability is unchecked too.", "Hall_coefficient_at_295_K_for_assumed_scattering_1e-10_m3_C": {"r²SCAN": {"equal_mean_free_paths": {"field along a": 4.67, "field along b": 2.01, "field along c": 4.4, "mean": 3.69}, "equal_relaxation_times": {"field along a": 2.99, "field along b": 1.25, "field along c": 4.75, "mean": 3.0}}, "PBEsol": {"equal_mean_free_paths": {"field along a": 4.92, "field along b": 1.89, "field along c": 5.15, "mean": 3.98}, "equal_relaxation_times": {"field along a": 3.36, "field along b": 1.22, "field along c": 4.57, "mean": 3.05}}, "LAK": {"equal_mean_free_paths": {"field along a": 4.35, "field along b": 3.27, "field along c": 4.12, "mean": 3.91}, "equal_relaxation_times": {"field along a": 2.99, "field along b": 2.73, "field along c": 5.49, "mean": 3.74}}, "HSE06": {"equal_mean_free_paths": {"field along a": 3.09, "field along b": 1.91, "field along c": 4.13, "mean": 3.04}, "equal_relaxation_times": {"field along a": 2.31, "field along b": 1.11, "field along c": 3.95, "mean": 2.46}}, "r²SCAN with spin–orbit coupling": {"equal_mean_free_paths": {"field along a": 4.73, "field along b": 1.9, "field along c": 4.46, "mean": 3.69}, "equal_relaxation_times": {"field along a": 2.99, "field along b": 1.08, "field along c": 4.66, "mean": 2.91}}}, "its_mean_for_equal_paths": {"sign": "All 5 methods with a value have it positive, though they share that assumption.", "range_across_methods_1e-10_m3_C": 0.94, "as_percent_of_their_mean_size": 26.0}, "from_that_mean": {"r²SCAN": {"sign": "as of holes", "Hall_density_1e22_per_cm3": 1.69, "Hall_density_per_atom": 0.346, "Hall_mobility_for_each_nm_of_path_cm2_V_s": 2.22}, "PBEsol": {"sign": "as of holes", "Hall_density_1e22_per_cm3": 1.57, "Hall_density_per_atom": 0.32, "Hall_mobility_for_each_nm_of_path_cm2_V_s": 2.37}, "LAK": {"sign": "as of holes", "Hall_density_1e22_per_cm3": 1.6, "Hall_density_per_atom": 0.326, "Hall_mobility_for_each_nm_of_path_cm2_V_s": 2.39}, "HSE06": {"sign": "as of holes", "Hall_density_1e22_per_cm3": 2.05, "Hall_density_per_atom": 0.42, "Hall_mobility_for_each_nm_of_path_cm2_V_s": 1.89}, "r²SCAN with spin–orbit coupling": {"sign": "as of holes", "Hall_density_1e22_per_cm3": 1.69, "Hall_density_per_atom": 0.346, "Hall_mobility_for_each_nm_of_path_cm2_V_s": 2.2}}, "by_band_in_r²SCAN_for_equal_paths": {"about": "The bands near the Fermi level, upwards in energy, but for those with next to no part. Two that a screw axis sticks together on a face of the zone count as one.", "bands": [{"percent_of_the_conductivity": 0.4, "part_of_the_mean_Hall_coefficient_1e-10_m3_C": 0.207}, {"percent_of_the_conductivity": 4.4, "part_of_the_mean_Hall_coefficient_1e-10_m3_C": 1.03}, {"percent_of_the_conductivity": 20.9, "part_of_the_mean_Hall_coefficient_1e-10_m3_C": 1.86}, {"percent_of_the_conductivity": 71.3, "part_of_the_mean_Hall_coefficient_1e-10_m3_C": 2.43}, {"percent_of_the_conductivity": 3.0, "part_of_the_mean_Hall_coefficient_1e-10_m3_C": -1.83}]}, "magnetoresistance": {"about": "The rise of the resistivity in a field, in % and to no finer than 0.001, for equal paths. It depends only on the field times the path. A mean is over fields and currents along x, y and z. These values have no lab check.", "transverse_mean": {"r²SCAN": {"100 T nm": 6.3, "1000 T nm": 97.0}, "PBEsol": {"100 T nm": 6.3, "1000 T nm": 96.0}, "LAK": {"100 T nm": 6.5, "1000 T nm": 99.0}, "HSE06": {"100 T nm": 6.8, "1000 T nm": 100.0}, "r²SCAN with spin–orbit coupling": {"100 T nm": 7.2, "1000 T nm": 120.0}}, "longitudinal_mean": {"r²SCAN": {"100 T nm": 3.0, "1000 T nm": 37.0}, "PBEsol": {"100 T nm": 3.0, "1000 T nm": 38.0}, "LAK": {"100 T nm": 3.1, "1000 T nm": 40.0}, "HSE06": {"100 T nm": 3.2, "1000 T nm": 39.0}, "r²SCAN with spin–orbit coupling": {"100 T nm": 2.8, "1000 T nm": 33.0}}, "in_r²SCAN_at_100_T_nm": {"field along x": {"current along x": 3.2, "current along y": 6.2, "current along z": 7.6}, "field along y": {"current along x": 5.8, "current along y": 3.0, "current along z": 5.4}, "field along z": {"current along x": 6.0, "current along y": 6.7, "current along z": 2.7}}}, "Fermi_surface": {"r²SCAN": {"rho_lambda_1e-16_ohm_m2": {"along a": 17.2, "along b": 18.2, "along c": 14.9, "mean": 16.7}, "mean_speed_1e5_m_s": 7.43, "ballistic_conductance_1e15_S_m2": {"(001)": 0.468, "(100)": 0.442, "(010)": 0.422, "(110)": 0.427, "(101)": 0.457, "(011)": 0.436, "(111)": 0.435}}, "PBEsol": {"rho_lambda_1e-16_ohm_m2": {"along a": 18.2, "along b": 18.5, "along c": 14.4, "mean": 16.8}, "mean_speed_1e5_m_s": 7.07, "ballistic_conductance_1e15_S_m2": {"(001)": 0.48, "(100)": 0.428, "(010)": 0.418, "(110)": 0.421, "(101)": 0.449, "(011)": 0.432, "(111)": 0.43}}, "LAK": {"rho_lambda_1e-16_ohm_m2": {"along a": 17.1, "along b": 17.1, "along c": 15.1, "mean": 16.4}, "mean_speed_1e5_m_s": 7.52, "ballistic_conductance_1e15_S_m2": {"(001)": 0.468, "(100)": 0.446, "(010)": 0.439, "(110)": 0.444, "(101)": 0.458, "(011)": 0.45, "(111)": 0.45}}, "HSE06": {"rho_lambda_1e-16_ohm_m2": {"along a": 17.0, "along b": 17.5, "along c": 14.3, "mean": 16.1}, "mean_speed_1e5_m_s": 8.54, "ballistic_conductance_1e15_S_m2": {"(001)": 0.487, "(100)": 0.451, "(010)": 0.438, "(110)": 0.442, "(101)": 0.469, "(011)": 0.451, "(111)": 0.45}}, "r²SCAN with spin–orbit coupling": {"rho_lambda_1e-16_ohm_m2": {"along a": 17.3, "along b": 18.3, "along c": 15.1, "mean": 16.8}, "mean_speed_1e5_m_s": 7.37, "ballistic_conductance_1e15_S_m2": {"(001)": 0.462, "(100)": 0.44, "(010)": 0.42, "(110)": 0.425, "(101)": 0.454, "(011)": 0.433, "(111)": 0.433}}}, "at_0_K": {"Hall_coefficient_1e-10_m3_C": {"r²SCAN": {"equal_mean_free_paths": {"field along a": 5.72, "field along b": 2.05, "field along c": 4.67, "mean": 4.15}, "equal_relaxation_times": {"field along a": 3.83, "field along b": 1.35, "field along c": 4.99, "mean": 3.39}}}, "largest_change_of_a_component_with_finer_meshes_and_sheets_in_r²SCAN": {"equal_mean_free_paths": {"1e-10_m3_C": 0.006, "percent_of_the_largest_component": 0.1}, "equal_relaxation_times": {"1e-10_m3_C": 0.004, "percent_of_the_largest_component": 0.1}}}, "copper_calculated_likewise": {"Hall_coefficient_at_295_K_1e-10_m3_C": {"with_the_phonons'_scattering": {"r²SCAN": -0.399, "PBEsol": -0.389, "RPBE": -0.477}, "equal_mean_free_paths": {"r²SCAN": -0.357, "PBEsol": -0.358, "LAK": -0.35, "HSE06": -0.375}, "equal_relaxation_times": {"r²SCAN": -0.452, "PBEsol": -0.453, "LAK": -0.444, "HSE06": -0.472}}, "transverse_magnetoresistance_at_100_T_nm_percent": {"r²SCAN": 0.027, "PBEsol": 0.027, "LAK": 0.027, "HSE06": 0.028}}, "structure_in_r²SCAN": {"conventional_cell": {"lengths_A": [9.4707, 5.5319, 14.0595], "angles_deg": [90.0, 90.0, 90.0]}, "primitive_vectors_A": [[4.7353, -2.7659, 0.0], [4.7353, 2.7659, 0.0], [0.0, 0.0, 14.0595]], "fractional_sites": [["Ca", 0.8216, 0.1784, 0.1142], ["Ca", 0.1784, 0.8216, 0.6142], ["Ca", 0.8216, 0.1784, 0.3858], ["Ca", 0.1784, 0.8216, 0.8858], ["Ag", 0.3281, 0.6719, 0.25], ["Ag", 0.6719, 0.3281, 0.75], ["Ag", 0.3272, 0.1709, 0.25], ["Ag", 0.6728, 0.8291, 0.75], ["Ag", 0.8291, 0.6728, 0.25], ["Ag", 0.1709, 0.3272, 0.75], ["Ag", 0.8351, 0.4944, 0.5763], ["Ag", 0.1649, 0.5056, 0.0763], ["Ag", 0.5056, 0.1649, 0.9237], ["Ag", 0.4944, 0.8351, 0.4237], ["Ag", 0.1649, 0.5056, 0.4237], ["Ag", 0.8351, 0.4944, 0.9237], ["Ag", 0.4944, 0.8351, 0.0763], ["Ag", 0.5056, 0.1649, 0.5763]]}, "notes_on_the_results": {"doubts": ["In HSE06 the program warned of a possible lower state, with a gap or unpaired spins, though true metals can get that warning too. None was searched for."]}, "run_times": ["r²SCAN relaxation of the crystal, with a search for lower electronic states, in our DFT code (18 atoms): 553 s on 32 vCPUs (Intel Xeon).", "r²SCAN Fermi sheets at 295 K, with their orbits in a magnetic field, in our DFT code, in which at least one calculation stopped for want of memory: 464 s on 16 vCPUs (Intel Xeon).", "r²SCAN Fermi sheets at 295 K, with their orbits in a magnetic field, in our DFT code (18 atoms): 775 s on 16 vCPUs (Intel Xeon).", "r²SCAN Fermi sheets at 0 K, with their orbits in a magnetic field, in our DFT code, 2 runs (18 atoms): 326 to 354 s each on 16 vCPUs (Intel Xeon).", "PBEsol Fermi sheets at 295 K, with their orbits in a magnetic field, in our DFT code, in which at least one calculation stopped for want of memory: 360 s on 16 vCPUs (Intel Xeon).", "PBEsol Fermi sheets at 295 K, with their orbits in a magnetic field, in our DFT code (18 atoms): 475 s on 16 vCPUs (Intel Xeon).", "LAK Fermi sheets at 295 K, with their orbits in a magnetic field, in our DFT code, in which at least one calculation stopped for want of memory: 322 s on 16 vCPUs (AMD EPYC 9755).", "LAK Fermi sheets at 295 K, with their orbits in a magnetic field, in our DFT code (18 atoms): 359 s on 16 vCPUs (Intel Xeon).", "HSE06 Fermi sheets at 295 K, with their orbits in a magnetic field, in our DFT code, in which at least one calculation stopped for want of memory: 920 s on 16 vCPUs (Intel Xeon).", "HSE06 Fermi sheets at 295 K, with their orbits in a magnetic field, in our DFT code (18 atoms): 469 s on 16 vCPUs (Intel Xeon).", "r²SCAN with spin–orbit coupling Fermi sheets at 295 K, with their orbits in a magnetic field, in our DFT code, in which at least one calculation stopped for want of memory, 2 runs: 888 to 1,924 s each on 16 vCPUs (AMD EPYC, Intel Xeon).", "r²SCAN with spin–orbit coupling Fermi sheets at 295 K, with their orbits in a magnetic field, in our DFT code (18 atoms): 771 s on 32 vCPUs (Intel Xeon).", "r²SCAN Fermi sheets at 295 K, for the sum over their triangles, in our DFT code, in which at least one calculation stopped for want of memory: 185 s on 16 vCPUs (AMD EPYC).", "r²SCAN Fermi sheets at 295 K, for the sum over their triangles, in our DFT code (18 atoms): 2,208 s on 32 vCPUs (Intel Xeon).", "PBEsol Fermi sheets at 295 K, for the sum over their triangles, in our DFT code (18 atoms): 123 s on 16 vCPUs (AMD EPYC).", "LAK Fermi sheets at 295 K, for the sum over their triangles, in our DFT code, in which at least one calculation stopped for want of memory: 247 s on 16 vCPUs (Intel Xeon).", "LAK Fermi sheets at 295 K, for the sum over their triangles, in our DFT code (18 atoms): 135 s on 32 vCPUs (AMD EPYC).", "HSE06 Fermi sheets at 295 K, for the sum over their triangles, in our DFT code, in which at least one calculation stopped for want of memory: 291 s on 16 vCPUs (AMD EPYC).", "HSE06 Fermi sheets at 295 K, for the sum over their triangles, in our DFT code (18 atoms): 146 s on 32 vCPUs (AMD EPYC).", "r²SCAN with spin–orbit coupling Fermi sheets at 295 K, for the sum over their triangles, in our DFT code, in which at least one calculation stopped for want of memory: 838 s on 16 vCPUs (Intel Xeon).", "r²SCAN with spin–orbit coupling Fermi sheets at 295 K, for the sum over their triangles, in our DFT code, in which at least one calculation stopped for want of memory: 275 s on 32 vCPUs (AMD EPYC).", "r²SCAN with spin–orbit coupling Fermi sheets at 295 K, for the sum over their triangles, in our DFT code (18 atoms): 391 s on 32 vCPUs (AMD EPYC)."]}